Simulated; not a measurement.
{"formula": "Ti3Rh2", "space_group": "P4/mmm", "property": "orbital make-up of the electronic states", "method": {"name": "r²SCAN, with Löwdin's projections of the states", "program": "our DFT code", "known_error": "In our tests on 61 crystals, our DFT code and VASP agreed within 0.05 eV on a centre and 1 point on a share nine times in ten, but another choice of orbitals often changes a share by 10 to 60% of itself, and typically moves a centre by 0.1 eV, or by 0.3 for an early metal's d and 0.7 for a metal's p."}, "notes": ["Our DFT code projects the states on free atoms' orbitals, made orthogonal by Löwdin's method, and our own script averages over energy, so counts and shares are approximate.", "A shell's centre is the mean energy of the middle 80% of its filled states, over all its element's atoms, and its marks are the means around their 10% and 90% points. Its count includes its share of the bonds, so a formally empty shell has one too.", "Energies are from the Fermi level, and states are counted down to −12 eV, or −17 for Ti 3d. A shell may have gaps between its marks, so its centre is a mean and needn't be a level. Weight in a distant band can pull a mark far out, and the centre too.", "Densities of states are of both spins, and are converged to about 5%, except beside narrow peaks and in dips. Those at the Fermi level are averaged over about 0.1 eV, so beside a steep edge they take in its tail.", "The rest of the states lies in shells that aren't named, such as most elements' outer s, or in no orbital, as between the atoms. Most metals' empty p shells aren't projected on, so their neighbours' counts and shares take in part of that weight."], "structure": {"cell": {"a": 3.115, "c": 15.596}, "sites": [["Ti", "1a", 0, 0, 0], ["Ti", "1d", 0.5, 0.5, 0.5], ["Ti", "2g", 0, 0, 0.1946], ["Ti", "2g", 0, 0, 0.3901], ["Rh", "2h", 0.5, 0.5, 0.0968], ["Rh", "2h", 0.5, 0.5, 0.2888]], "relaxed_in": "r²SCAN", "starting_structure": "a calculated one from the Alexandria database"}, "values": {"filled_shells": {"Ti 3d": {"electrons_per_atom": 2.8, "centre_eV": -2.1, "lower_mark_eV": -4.6, "upper_mark_eV": -0.3}, "Rh 4d": {"electrons_per_atom": 8.3, "centre_eV": -3.61, "lower_mark_eV": -5.0, "upper_mark_eV": -1.9}}, "states_at_the_fermi_level_per_eV_per_atom": 0.92, "mean_states_per_eV_per_atom_in_ranges_from_the_fermi_level": {"−1.5 to 0 eV": 0.72, "−0.3 to 0 eV": 0.89, "0 to 0.3 eV": 1.21, "0 to 1.5 eV": 1.58}, "shares_at_the_fermi_level_percent": {"Ti 3d": 63, "Rh 4d": 26, "the rest": 11}, "states_at_the_fermi_level_per_eV_per_atom_of_its_element": {"Ti 3d": 0.96, "Rh 4d": 0.59}}, "ground_state": {"method": "r²SCAN", "program": "our DFT code", "energy_above_hull_meV_per_atom": 70, "magnetic_order": "none"}, "notes_on_the_results": {"notes": ["Within 1.5 eV of the Fermi level the density of states, per eV and atom and averaged over about 0.1 eV, is highest (2.04) at +1.00 eV. It stays above half of that from +0.08 to +1.48 eV. Within 1.5 eV of the Fermi level it is lowest (0.50) at −1.05 eV."]}, "run_times": {"this_property": ["Our DFT code, r²SCAN single point with density of states (10 atoms, 363 k-points, 2,205-point k-mesh for the density of states): 18 s on 16 vCPUs (AMD EPYC)."]}}